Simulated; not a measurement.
{"formula": "MnAlCr2Se6", "space_group": "R3", "property": "magnetic ground state among collinear orders", "method": {"name": "r²SCAN", "program": "dft", "known_error": "On metals of V to Ni other than oxides and halides in our tests, it told rightly whether a magnet has a net moment or is an antiferromagnet in 82 of 96, made strong magnets' net moments 14% too large on average, and gave moments to 13 of 22 that have no magnetic order. Its competing phases and elements may have used any of our builds. Put on one zero, their energies agreed within 0.13 meV per atom in nine of ten, but about one magnetic run in fifty ended in another state."}, "notes": ["The moments are spins alone, and a site's is that within a sphere whose radius is about 0.4 of its atom's shortest bond.", "A label such as Cr1 counts that element's sites, in the structure's order.", "The polarisation is averaged over about 0.1 eV.", "Without a U, r²SCAN can turn an insulating sulfide or selenide with moments into a metal, as r²SCAN did GaV₄S₈ in our tests, though most such metals had no gap in HSE06 either.", "r²SCAN can give a metal moments that are too large, or that the real one lacks, and can choose the wrong order."], "caution": "Some of these results are doubtful; see the notes after them.", "values": {"magnetic_order": "ferromagnetic", "kind_of_order_is_decided_in_this_method": true, "net_moment_μB_per_formula_unit": 10.0, "magnetisation_T": 0.57, "site_moments_μB": {"Mn": 3.97, "Al": 0.05, "Cr1": 2.99, "Cr2": 2.98, "Se1": -0.13, "Se2": -0.11}, "spin_polarisation_at_fermi_level_percent": 100, "whole_band_gap_of_the_insulating_spin_eV": 1.36, "list_of_orders": [{"order": "parallel spins", "energy_meV_per_magnetic_atom": 0}, {"order": "spins opposed in none of the Cr1–Mn pairs at 3.30 Å, 1/3 of the Cr2–Mn pairs at 3.73 Å, 1/3 of the Cr1–Mn pairs at 4.44 Å, 1/3 of the Cr1–Cr2 pairs at 4.67 Å and 1/3 at 4.71 Å", "energy_meV_per_magnetic_atom": 48}, {"order": "spins opposed in all of the Cr1–Mn pairs at 3.30 Å, 1/3 of the Cr2–Mn pairs at 3.73 Å, 2/3 of the Cr1–Mn pairs at 4.44 Å, 1/3 of the Cr1–Cr2 pairs at 4.67 Å and 2/3 at 4.71 Å", "energy_meV_per_magnetic_atom": 49}, {"order": "Cr opposed to Mn (spins opposed in all of the Cr1–Mn pairs at 3.30 Å, all of the Cr2–Mn pairs at 3.73 Å, all of the Cr1–Mn pairs at 4.44 Å, none of the Cr1–Cr2 pairs at 4.67 Å and none at 4.71 Å)", "energy_meV_per_magnetic_atom": 59}]}, "structure": {"cell": {"a": 6.416, "c": 17.237}, "sites": [["Mn", "3a", 0, 0, 0], ["Al", "3a", 0, 0, 0.4972], ["Cr", "3a", 0, 0, 0.1917], ["Cr", "3a", 0, 0, 0.6899], ["Se", "9b", 0.0267, 0.669, 0.2615], ["Se", "9b", 0.0229, 0.3536, 0.7635]], "relaxed_in": "r²SCAN", "starting_structure": "a calculated one from the Alexandria database"}, "ground_state": {"method": "r²SCAN", "program": "dft", "energy_above_hull_meV_per_atom": 93}, "notes_on_the_results": {"notes": ["By their coarse meshes of k-points, the list's energies can be several meV off.", "This is the lowest state found from 17 collinear starts. The list's distances and energies, per Mn or Cr atom, are from rougher runs with fewer k-points, on the structure relaxed from parallel spins. With the two compared states relaxed and with the full k-points, the best other state (spins opposed in all of the Cr1–Mn pairs at 3.30 Å, 1/3 of Cr2–Mn at 3.73 Å, 2/3 of Cr1–Mn at 4.44 Å, 1/3 of Cr1–Cr2 at 4.67 Å and 2/3 at 4.71 Å) lies 40 meV per Mn or Cr atom higher. The list leaves out further states, from +51 up.", "The Mn ions lie on a symmetry axis and, by a rough count from the net moment, may have their d level partly filled, and no run started from a Jahn–Teller distortion that alternates from ion to ion. So r²SCAN could have missed a gap that needs such a distortion, or an order of the orbitals or charges.", "It is a half-metal, with its gap in the minority spin."]}}